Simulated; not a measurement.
{"formula": "InAl3Sb4", "space_group": "P-43m", "property": "effective masses", "method": {"name": "r²SCAN+rVV10 without spin–orbit coupling or phonons, as the bare bands' conductivity masses, averaged over each edge's carriers at 300 K", "program": "The DFT code and BoltzTraP2 26.3.1", "known_error": "In our tests against HSE06 with spin–orbit coupling, r²SCAN's mean masses were 8% off for the electrons of 12 semiconductors and 13% off for the holes of nine, which were mostly too light."}, "notes": ["The distance to the next band is the least at one k-point, among the states within 0.1 eV of the edge.", "Spin–orbit coupling on its heavy atoms can change the masses markedly.", "Spin–orbit coupling splits a degenerate valence top, and in our tests on nine cubic crystals made the holes' density-of-states mass 1.8 times lighter.", "The remaining notes are on the crystal's structure and ground state.", "Without spin–orbit coupling, a narrow gap in r²SCAN+rVV10 of a compound of Sb, Te, Hg or Tl can be too wide as well as too narrow.", "With spin–orbit coupling a gap in r²SCAN+rVV10 is usually too narrow, so it needn't be nearer the real one than the gap without."], "structure": {"cell": {"a": 6.245}, "sites": [["In", "1a", 0, 0, 0], ["Al", "3c", 0, 0.5, 0.5], ["Sb", "4e", 0.2582, 0.2582, 0.2582]], "relaxed_in": "r²SCAN+rVV10", "starting_structure": "an ordered model of a disordered alloy, made by putting other elements into a structure from the Materials Project or the Crystallography Open Database and relaxing it with the learned potential PET-OMat"}, "values": {"electron_mass_mₑ": 0.3, "electron_density_of_states_mass_mₑ": 0.31, "effective_density_of_conduction_states_at_300_K_per_cm3": 4.3e+18, "conduction_bottom_at": "Γ", "distance_to_the_next_conduction_band_eV": 0.24, "hole_mass_mₑ": 0.4, "hole_density_of_states_mass_mₑ": 1.5, "effective_density_of_valence_states_at_300_K_per_cm3": 4.6e+19, "valence_top_at": "Γ", "distance_to_the_next_valence_band_eV": 0.0}, "ground_state": {"method": "r²SCAN+rVV10", "program": "dft", "energy_above_hull_meV_per_atom": 6, "magnetic_order": "none"}, "notes_on_the_results": {"notes": ["Three bands meet at the valence top."]}, "run_times": {"this_property": ["r²SCAN+rVV10 single point with band energies, 2 runs (8 atoms, 54 k-points): 7 s (bands at 1 k-point) and 8 s (bands at 19 k-points) on 4 vCPUs (AMD EPYC).", "r²SCAN+rVV10 single point with band energies, 5 runs (8 atoms, 54 k-points): from 9 s (bands at 85 k-points) to 13 s (bands at 194 k-points) on 16 vCPUs (AMD EPYC), summing to 55 s.", "BoltzTraP2, band interpolation and Boltzmann transport (8 atoms, 8 bands, 517 irreducible k-points): 13 s on 4 vCPUs (Intel Xeon).", "Together these used 17 vCPU-minutes."]}}